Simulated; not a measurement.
{"formula": "Sn5AsTe4", "space_group": "I4", "property": "Bader charges", "method": {"name": "r²SCAN+rVV10, with Bader's analysis of the density", "program": "our DFT code", "known_error": "In our tests on over 100 crystals, our DFT code's and VASP's mean charges of an element differed by 0.01 e in the median, and by about 0.3 e at most, in perchlorates, where our DFT code's match a calculation with all the electrons."}, "notes": ["A Bader charge is not an oxidation state: in a salt it's usually smaller, and in an alloy it also counts how the atoms share the space.", "Our own script averages the atoms' charges, and gives any maximum of the density on a bond between two like atoms of a non-metal or metalloid to those atoms.", "Electrons between the atoms, as in an electride, count as an atom's unless the density has a maximum there.", "The values leave out spin–orbit coupling."], "values": {"mean_charges_e": {"Sn": 0.68, "As": -0.83, "Te": -0.64}, "mean_basin_volumes_Å3": {"Sn": 25.1, "As": 28.9, "Te": 36.3}}, "structure": {"cell": {"a": 9.792, "c": 6.248}, "sites": [["Sn", "2a", 0, 0, 0], ["Sn", "8c", 0.0955, 0.2787, 0.4648], ["As", "2a", 0, 0, 0.4471], ["Te", "8c", 0.0956, 0.3016, 0.9515]], "relaxed_in": "r²SCAN+rVV10", "starting_structure": "a calculated one from the Alexandria database"}, "ground_state": {"method": "r²SCAN+rVV10", "program": "our DFT code", "energy_above_hull_meV_per_atom": 26, "magnetic_order": "none"}, "run_times": {"this_property": ["Our DFT code, r²SCAN+rVV10 single point with Bader charges (10 atoms, 320 k-points): 23 s on 16 vCPUs (Intel Xeon)."]}}